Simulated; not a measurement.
{"series": "H that leaves one passivated site, to end in a nearby bond (at H174, a dangling bond on N, backed by two Si) in a stack of Si₂N₂O on Si(001), by the charge", "what_changes": "the charge", "about": "These values are gathered from the members' own records, and the series may have further members that aren't given here. A pair of members is compared in the methods that have both. The methods disagree on it if two put it in opposite orders, each by more than any stated margin, and it's otherwise too close to tell if one is within that margin. Signs are counted likewise. A percentage is null where the mean size is within the margin. Agreement between methods doesn't show that they're right.", "quantities": [{"quantity": "the reverse barrier, in eV", "methods_and_checks": ["Plane-wave PAW DFT, with waves that fade out about a cutoff of 510 eV and end at 561, the one k-point (¼, ¼, ¼) and 0.01 eV of Gaussian smearing. A learned potential proposed each route, and r²SCAN and HSE06 each relaxed its ends and its elastic band, unless a member's note says otherwise. The other hybrids are single points on HSE06's path, and the other functionals on r²SCAN's. Each member has its own lowest route, so the partner atoms can differ, as well as what the series changes. A route has a start and an end. Each is this route's own local minimum, with the reactants or the products side by side, and their lowest form can lie well under it. Against 10 measured activation energies of H₂'s reaction with dangling bonds and of the H's loss, with zero-point terms, HSE06 was 0.35 eV off on average (16% of their size). That missed our marks, but beat predicting no change between like cases. The others' mean misses were: HISS 0.36 eV (17%), r²SCAN 0.39 eV (18%). At the Si and Ge of a channel, its barriers counted from H₂ in the gas were on average 0.33 eV too low (21%), and its energies to free an H atom 0.48 eV too high (18%). Some of the measured barriers count from H₂ dissolved in the oxide, which could move that first error by 0.1 eV (6%) either way. Those are all in Si, SiGe, SiC or SiO₂, and no other material's, passivant's or step's energy was checked."], "members": [{"member": "no added charge", "note": "It breaks Si116–Si118 and N173–H245. It forms Si116–N173 and Si118–H245. In HSE06 N173 doesn't end bare, but bonded to Si116 too. In HSE06 and r²SCAN H245 ends on Si118 alone, and not midway in a bond.", "HSE06": 2.06, "HISS": 2.29, "r²SCAN": 1.9, "RPBE": 1.75}, {"member": "+1", "note": "It breaks Si107–Si116 and N173–H245. It forms Si107–H245, Si116–N173 and Si116–H245. In HSE06 N173 doesn't end bare, but bonded to Si116 too. In HSE06 the program warned that an end may lie above its minimum, which would make the barrier from it too low. In HSE06 the path dips at least 0.10 eV under its start on that side of the top, so the barrier from that dip is higher.", "HSE06": 0.58, "HISS": 0.72, "r²SCAN": 0.54}], "agreement": {"margin": 0.05, "all methods": {"on_each_member's_sign": {"agree": 2, "disagree": 0}, "on_each_pair's_order": {"agree": 1, "disagree": 0}}, "HISS against HSE06": {"on_each_member's_sign": {"agree": 2, "disagree": 0}, "on_each_pair's_order": {"agree": 1, "disagree": 0}, "mean_difference": 0.185, "mean_absolute_difference_as_percent_of_the_mean_size": 14.0, "mean_absolute_difference_in_changes_between_members_as_percent_of_their_mean_size": 6.1}, "r²SCAN against HSE06": {"on_each_member's_sign": {"agree": 2, "disagree": 0}, "on_each_pair's_order": {"agree": 1, "disagree": 0}, "mean_difference": -0.1, "mean_absolute_difference_as_percent_of_the_mean_size": 7.6, "mean_absolute_difference_in_changes_between_members_as_percent_of_their_mean_size": 8.1}}}, {"quantity": "the top's height over the separated reactants, with the site neutral, any molecule in the gas and any carrier at the band edge of Si, in eV", "methods_and_checks": ["Plane-wave PAW DFT, with waves that fade out about a cutoff of 510 eV and end at 561, the one k-point (¼, ¼, ¼) and 0.01 eV of Gaussian smearing. A learned potential proposed each route, and r²SCAN and HSE06 each relaxed its ends and its elastic band, unless a member's note says otherwise. The other hybrids are single points on HSE06's path, and the other functionals on r²SCAN's. Each member has its own lowest route, so the partner atoms can differ, as well as what the series changes. A route has a start and an end. Each is this route's own local minimum, with the reactants or the products side by side, and their lowest form can lie well under it. Against 10 measured activation energies of H₂'s reaction with dangling bonds and of the H's loss, with zero-point terms, HSE06 was 0.35 eV off on average (16% of their size). That missed our marks, but beat predicting no change between like cases. The others' mean misses were: HISS 0.36 eV (17%), r²SCAN 0.39 eV (18%). At the Si and Ge of a channel, its barriers counted from H₂ in the gas were on average 0.33 eV too low (21%), and its energies to free an H atom 0.48 eV too high (18%). Some of the measured barriers count from H₂ dissolved in the oxide, which could move that first error by 0.1 eV (6%) either way. Those are all in Si, SiGe, SiC or SiO₂, and no other material's, passivant's or step's energy was checked."], "members": [{"member": "no added charge", "note": "It breaks Si116–Si118 and N173–H245. It forms Si116–N173 and Si118–H245. In HSE06 N173 doesn't end bare, but bonded to Si116 too. In HSE06 and r²SCAN H245 ends on Si118 alone, and not midway in a bond.", "HSE06": 2.91, "HISS": 3.18, "r²SCAN": 2.72, "RPBE": 2.57}, {"member": "+1", "note": "It breaks Si107–Si116 and N173–H245. It forms Si107–H245, Si116–N173 and Si116–H245. In HSE06 N173 doesn't end bare, but bonded to Si116 too. In HSE06 the program warned that an end may lie above its minimum, which would make the barrier from it too low. In HSE06 the path dips at least 0.10 eV under its start on that side of the top, so the barrier from that dip is higher.", "HSE06": 2.55, "HISS": 2.64, "r²SCAN": 2.59}], "agreement": {"margin": 0.05, "all methods": {"on_each_member's_sign": {"agree": 2, "disagree": 0}, "on_each_pair's_order": {"agree": 1, "disagree": 0}}, "HISS against HSE06": {"on_each_member's_sign": {"agree": 2, "disagree": 0}, "on_each_pair's_order": {"agree": 1, "disagree": 0}, "mean_difference": 0.18, "mean_absolute_difference_as_percent_of_the_mean_size": 6.6, "mean_absolute_difference_in_changes_between_members_as_percent_of_their_mean_size": 50.0}, "r²SCAN against HSE06": {"on_each_member's_sign": {"agree": 2, "disagree": 0}, "on_each_pair's_order": {"agree": 1, "disagree": 0}, "mean_difference": -0.075, "mean_absolute_difference_as_percent_of_the_mean_size": 4.2, "mean_absolute_difference_in_changes_between_members_as_percent_of_their_mean_size": 63.9}}}]}